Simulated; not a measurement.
{"formula": "Cs3Y2Br9", "space_group": "R-3c", "property": "refractive index and optical absorption", "method": {"name": "r²SCAN+rVV10 by independent particles, moved to HSE06's gap, without excitons, local fields, phonons or spin–orbit coupling", "program": "dft", "known_error": "In our tests on 54 crystals with direct gaps over 1.2 eV, it missed the refractive index measured below the gap by 3% on average, while Abbe numbers were about a quarter too high, and absorption near the edge was often only half the measured."}, "notes": ["The onsets rest on HSE06's gap, which is too narrow in such halides, and leave out excitons, which lower a real edge and so take back part of that error. In our tests on five, that gap lay from 1.5 eV under the measured edge of absorption to 0.3 above it.", "The remaining notes are on the crystal's structure and ground state.", "The gap of a halide in r²SCAN+rVV10 is typically 25 to 35% too narrow, by our tests."], "structure": {"cell": {"a": 13.521, "c": 19.125}, "sites": [["Cs", "18e", 0.3379, 0, 0.25], ["Y", "12c", 0, 0, 0.149], ["Br", "18e", 0.8408, 0, 0.25], ["Br", "36f", 0.0064, 0.1805, 0.4157]], "relaxed_in": "r²SCAN+rVV10", "starting_structure": "a measured one from the Crystallography Open Database"}, "values": {"refractive_index_at_long_wavelengths": 1.8, "electronic_permittivity": 3.25, "refractive_index_at_589_nm": 1.84, "refractive_index_at_589_nm_by_polarisation": {"across c": 1.85, "along c": 1.83}, "birefringence_at_long_wavelengths": 0.02, "birefringence_at_589_nm": 0.023, "abbe_number": 31, "onset_of_direct_absorption_at_1_per_μm_eV": 5.31, "onset_above_band_gap_eV": 0.22, "onset_of_direct_absorption_at_10_per_μm_eV": 5.37, "direct_absorption_at_589_nm_per_μm": 0, "efficiency_of_an_ideal_solar_cell_0.5_μm_thick_by_direct_absorption_percent": 0.0}, "ground_state": {"method": "r²SCAN+rVV10", "program": "dft", "energy_above_hull_meV_per_atom": 0, "magnetic_order": "none"}, "notes_on_the_results": {"notes": ["Every transition is moved up by 0.74 eV, which makes the least direct gap 5.09 eV, as in HSE06. That is also its band gap.", "The transition across r²SCAN+rVV10's least direct gap, at Γ, is forbidden or nearly so: its Kane energy 2|p|²/m is under 0.01 eV. The first transition at that point whose mean Kane energy is 1 eV or more lies 0.53 eV higher.", "The polarisations' onsets lie close together: their spread, from where one reaches 1 per μm to where all do, is 0.02 eV.", "Up to 12 eV, the mean ε₂, smoothed, has peaks of 3.4 at 5.9 eV and 4.5 at 8.7 eV."]}, "run_times": {"this_property": ["HSE06 single point with band energies (28 atoms, 9 k-points, bands at 3 k-points): 31 s on 32 vCPUs (AMD EPYC).", "r²SCAN+rVV10 single point with independent-particle optics, 2 runs (28 atoms, 3×3×3 k-mesh): 27 s (1 k-point for the optics, 99 empty bands) and 8.3 min (190 empty bands) on 16 vCPUs (AMD EPYC).", "Together these used 2.6 vCPU-hours."]}}